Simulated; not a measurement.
{"formula": "MgPd6In5", "space_group": "Cmmm", "property": "relaxed structure and formation energy", "method": {"name": "r²SCAN", "program": "dft", "known_error": "On alloys and other crystals with few anions or none in our tests, it missed measured formation enthalpies by 0.05 eV per atom and volumes by 1.5% on average. Its competing phases and elements may have used any of our builds. Put on one zero, their energies agreed within 0.13 meV per atom in nine of ten, but about one magnetic run in fifty ended in another state."}, "notes": ["A learned potential took the relaxation's first steps, and DFT finished it. No distortion of lower symmetry was looked for, except any that an order of spins or orbitals brings, so the crystal may be unstable against one.", "The hull is built from a list of measured and predicted phases of these elements, in the same method. Most of those were relaxed by a learned potential and then loosely by DFT, which in a few left the potential's cell as it was.", "In our tests the cohesive energies of 22 transition metals missed by 0.4 eV per atom on average, and a compound carries its elements' errors in proportion.", "The states at the Fermi level are averaged over about 0.1 eV.", "A label such as Pd1 counts that element's sites, in the structure's order.", "The formation energy is relative to hcp Mg, fcc Pd (ferromagnetic in r²SCAN, unlike the real metal; the moments lower that metal by about 10 meV per Pd atom) and tetragonal In."], "values": {"formation_energy_eV_per_atom": -0.618, "energy_above_hull_meV_per_atom": 1, "cohesive_energy_eV_per_atom": 3.81, "band_gap_eV": 0.0, "states_at_fermi_level_per_eV_per_atom": 0.31, "unenhanced_sommerfeld_coefficient_mJ_per_K2_per_mol_of_atoms": 0.73, "density_g_per_cm3": 9.97, "volume_Å3_per_atom": 17.17, "magnetic_order": "none", "dimensions_of_bonding": 3, "is_polar": false, "nearest_neighbours_Å": {"Pd–In": 2.78, "Mg–Pd": 2.81}, "neighbours": {"Mg": "8 Pd (4 at 2.81 and 4 at 2.82 Å) and 6 In (4 at 3.22 and 2 at 3.25 Å)", "Pd1": "6 In (2 at 2.78, 2 at 2.80 and 2 at 2.81 Å), 2 Mg at 2.82 Å and 6 Pd (1 at 3.22, 4 at 3.26 and 1 at 3.28 Å)", "Pd2": "7 In at 2.81 to 2.85 Å, 1 Mg at 2.81 Å and 6 Pd at 3.23 to 3.27 Å", "In1": "8 Pd (4 at 2.81 and 4 at 2.83 Å), 4 In at 3.25 Å and 2 Mg at 3.25 Å", "In2": "8 Pd (2 at 2.78, 4 at 2.81 and 2 at 2.85 Å), 2 Mg at 3.22 Å and 4 In (2 at 3.25 and 2 at 3.32 Å)", "In3": "8 Pd (2 at 2.80 and 6 at 2.82 Å) and 6 In (4 at 3.25 and 2 at 3.26 Å)"}, "lowest_mixture_of_other_formulas": [{"formula": "MgPd3In2", "space_group": "P-3m1", "share_of_atoms": 0.5, "formation_energy_eV_per_atom": -0.665, "structure_is_by_analogy": true}, {"formula": "Pd13In9", "space_group": "P-3m1", "share_of_atoms": 0.262, "formation_energy_eV_per_atom": -0.588, "structure_is_by_analogy": true}, {"formula": "Pd2In3", "space_group": "P-3m1", "share_of_atoms": 0.238, "formation_energy_eV_per_atom": -0.556, "structure_is_from": "the Materials Project"}], "energy_above_that_mixture_meV_per_atom": 1}, "structure": {"cell": {"a": 4.598, "b": 13.793, "c": 6.499}, "sites": [["Mg", "2a", 0, 0, 0], ["Pd", "4l", 0, 0.5, 0.2521], ["Pd", "8n", 0, 0.1671, 0.2483], ["In", "2d", 0, 0, 0.5], ["In", "4i", 0, 0.337, 0], ["In", "4j", 0, 0.3336, 0.5]], "relaxed_in": "r²SCAN", "before_relaxation": {"source": "a calculated one from the Alexandria database", "space_group": "P2/m", "cell": {"a": 4.594, "b": 6.685, "c": 7.243, "beta": 107.88}, "sites": [["Mg", "1a", 0, 0, 0], ["Pd", "2j", 0.5, 0.2513, 0], ["Pd", "4o", 0.1654, 0.2477, 0.3325], ["In", "1b", 0, 0.5, 0], ["In", "2m", 0.3376, 0, 0.6737], ["In", "2n", 0.3337, 0.5, 0.6667]]}}, "notes_on_the_results": {"notes": ["The crystal's relaxation began in space group P2/m with 12 atoms in the primitive cell, and ended within 0.03 Å of the higher symmetry of space group Cmmm.", "Another structure of this formula, one from Alexandria in space group P2/m, lies 2 meV per atom above the crystal, which counts as a tie, and has nearly the same volume.", "No lower state came from starting with parallel spins."]}, "run_times": {"relaxation_and_ground_state": ["The learned potential PET-MAD, first guess at the structure, which DFT may not use (12 atoms): 9 s on 4 vCPUs (Intel Xeon).", "r²SCAN single point, 2 runs (12 atoms): 17 s (48 k-points, spin-polarised) and 18 s (162 k-points, light settings) on 4 vCPUs (AMD EPYC).", "r²SCAN single point, 2 runs (12 atoms, 162 k-points, spin-polarised, light settings): 10 to 11 s each on 16 vCPUs (AMD EPYC).", "r²SCAN relaxation, 2 runs (12 atoms): 21 s (200 k-points, 7 steps) and 24 s (440 k-points, 4 steps) on 16 vCPUs (AMD EPYC).", "r²SCAN single point with band energies (12 atoms, 216 k-points, bands at 320 k-points): 17 s on 16 vCPUs (AMD EPYC).", "Together these used 25 vCPU-minutes."]}}